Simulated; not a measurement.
{"formula": "K2PuHfO6", "space_group": "Fm-3m", "property": "refractive index and optical absorption", "method": {"name": "r²SCAN by independent particles, moved to HSE06's gap, without excitons, local fields, phonons or spin–orbit coupling", "program": "dft", "known_error": "We have no test on magnets, and in our tests on 54 other crystals with direct gaps over 1.2 eV, it missed the refractive index measured below the gap by 3% on average."}, "notes": ["Spin–orbit coupling, which is left out, splits a partly filled f shell, and may change the gap and this spectrum markedly.", "The onsets share the error of HSE06's gap. We have no test on such magnets, and in our tests on four magnetic dioxides of actinides HSE06 missed the measured gap by 0.3 eV on average.", "The remaining notes are on the crystal's structure and ground state.", "A partly filled 5f shell has several states in r²SCAN, and a calculation can end in one that is up to 0.1 eV per atom above the lowest, with another gap and another ranking of the magnetic orders.", "r²SCAN puts the filled 5f levels of plutonium too high and the empty ones too low, so the real gap may be much wider than r²SCAN's, as it was by 1.5 to 2 eV in our tests of three dioxides.", "r²SCAN can choose the wrong magnetic order, or give one to a crystal that really has none."], "caution": "Some of these results are doubtful; see the notes after them.", "values": {"refractive_index_at_long_wavelengths": 2.17, "electronic_permittivity": 4.69, "refractive_index_at_589_nm": 2.29, "abbe_number": null, "onset_of_direct_absorption_at_1_per_μm_eV": 2.6, "onset_above_band_gap_eV": 0.43, "onset_of_direct_absorption_at_10_per_μm_eV": 3.23, "direct_absorption_at_589_nm_per_μm": 0, "efficiency_of_an_ideal_solar_cell_0.5_μm_thick_by_direct_absorption_percent": 8.5}, "structure": {"cell": {"a": 8.299}, "sites": [["K", "8c", 0.25, 0.25, 0.25], ["Pu", "4a", 0, 0, 0], ["Hf", "4b", 0.5, 0.5, 0.5], ["O", "24e", 0.2492, 0, 0]], "relaxed_in": "r²SCAN", "starting_structure": "a calculated one from the Alexandria database"}, "ground_state": {"method": "r²SCAN", "program": "dft", "energy_above_hull_meV_per_atom": 27, "magnetic_order": "antiferromagnetic"}, "notes_on_the_results": {"notes": ["Every transition is moved up by 1.58 eV, which makes the least direct gap 2.22 eV, as in HSE06. The band gap in HSE06 is 2.16 eV, and without phonons nothing is absorbed between the two.", "The transition across r²SCAN's least direct gap is forbidden or nearly so: its Kane energy 2|p|²/m is under 0.01 eV. No transition at that point up to 3.0 eV higher has a mean Kane energy of 1 eV.", "Direct absorption that is under 1 per μm, but can still matter in a thick piece, begins at the least direct gap of 2.22 eV.", "Some polarisation reaches 1 per μm at 2.54 eV, and at 3.08 eV all of them do, a spread of 0.54 eV. In between, the strongest absorption falls back to 0.05 per μm, at 2.81 eV.", "Up to 9 eV, the mean ε₂, smoothed by 0.1 eV, has peaks of 2.5 at 3.4 eV, 3.8 at 4.4 eV, 5.4 at 5.8 eV and 4.4 at 7.2 eV.", "The mean index rises by 0.1271 from 656 to 486 nm, for an Abbe number of 10.1, which doesn't count, since the crystal absorbs at or near those wavelengths.", "Sunlight (AM1.5G) offers 11.3 mA/cm² above the band gap of 2.16 eV, of which a film 500 nm thick on a mirror, with no reflection at its front, absorbs 5.0 by direct transitions. With only the radiative loss of a perfect absorber with that gap, a film's efficiency would be 8.5%. That is as uncertain as the absorption near the edge.", "The shift exceeds the gap that it corrects, so the strength of the absorption near the edge is uncertain. Where that absorption is strong, the index is uncertain too, even at long wavelengths. In a magnet one shift for all transitions is crude, and those within an ion's own shell, which colour many such crystals, are missing. Its magnetic order, with its orbitals, has less symmetry than the given structure, and so adds to any difference between polarisations. Domains, or warmth, would average that part out. With Pu, spin–orbit coupling could lower the edge by anything from almost nothing to about 1.2 eV, and no value from this spectrum is corrected for that. If p, d or f levels of Pu form a band edge, spin–orbit coupling mixes them, which can brighten a weak or forbidden transition, though not one that parity forbids, and can shrink the spread between polarisations. r²SCAN misplaces the f levels of Pu, so the transitions from or to them are unreliable.", "The order of its spins splits polarisations that the given structure makes alike, so the spread of the onsets is unsure, and the birefringence may owe something to that order.", "The remaining notes are on the crystal's structure and ground state.", "The ground state's moments on plutonium are the spins alone, without the orbital moments that spin–orbit coupling brings. The real moments on plutonium, and their order, may be quite different, or they may vanish.", "In its magnetic order, a distortion strains the crystal by up to 0.5%, which is averaged out in the structure that is given."]}, "run_times": {"this_property": ["HSE06 single point with band energies, 2 runs (20 atoms, 36 k-points, bands at 2 k-points, spin-polarised): 6.0 to 16 min each on 16 vCPUs (Intel Xeon).", "PBEsol+U single point, 2 runs (20 atoms, 16 k-points, spin-polarised): 15 to 28 s each on 4 vCPUs (Intel Xeon).", "PBEsol+U search for the lowest filling of the orbitals (20 atoms, 16 k-points, spin-polarised, light settings): 3.3 min on 4 vCPUs (Intel Xeon).", "r²SCAN single point with independent-particle optics, 2 runs (20 atoms, 196 k-points, spin-polarised): 69 s (1 k-point for the optics, 61 empty bands) and 22 min (95 empty bands, k·p interpolation between the k-points) on 16 vCPUs (Intel Xeon).", "Together these used 13 vCPU-hours."]}}